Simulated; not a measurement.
{"formula": "NaPdPu2S4", "space_group": "Cmcm", "property": "plasma frequency and Fermi velocity", "method": {"name": "r²SCAN", "program": "The DFT code and BoltzTraP2 26.3.1", "known_error": "In our tests on 28 metals, its plasma frequencies missed the measured ones by 13% in the median and were mostly too high, most of all in the magnets Fe and FeSn, at 1.7 and 2.6 times the measured."}, "notes": ["BoltzTraP2 interpolated the bands from 714 irreducible k-points. The sums over the Fermi surface are at 300 K, without spin–orbit coupling. The plasma frequency is Drude's, unscreened. All electrons are taken to have one mean free path λ, which isn't calculated. Correlations that make electrons heavier are left out.", "In reality an actinide's 5f bands are much changed by spin–orbit coupling and by correlation, which are left out, so these figures are only a rough guide wherever those bands reach the Fermi level.", "These are the figures of the magnetic order that is given, and can change much with that order.", "The remaining notes are on the crystal's structure and ground state.", "A partly filled 5f shell has several states in r²SCAN, and a calculation can end in one that is up to 0.1 eV per atom above the lowest, with another gap and another ranking of the magnetic orders. In our tests, r²SCAN's volumes for metals with moments on plutonium ran from 6% too small to 10% too large.", "The ground state's moments on plutonium are the spins alone, without the orbital moments that spin–orbit coupling brings. The real moments on plutonium, and their order, may be quite different, and in many such metals they vanish.", "DFT can miss strong correlation in the 5f bands of plutonium, so the real states at the Fermi level may be quite different.", "r²SCAN can give a metal moments that are too large, or that the real one lacks, and can choose the wrong order."], "values": {"plasma_frequency_eV": 1.0, "rms_fermi_velocity_1e5_m_per_s": 1.15, "resistivity_times_mean_free_path_1e-16_ohm_m2": 74.0, "lowest_plasma_frequency_eV": 0.5, "highest_plasma_frequency_eV": 1.48, "resistivity_times_mean_free_path_along_best_axis_1e-16_ohm_m2": 33.8, "resistivity_times_mean_free_path_along_worst_axis_1e-16_ohm_m2": 290, "spin_polarisation_of_current_percent": 92}, "structure": {"cell": {"a": 3.952, "b": 13.382, "c": 13.798}, "sites": [["Na", "4c", 0, 0.1161, 0.25], ["Pd", "4c", 0, 0.8442, 0.25], ["Pu", "8f", 0, 0.367, 0.0672], ["S", "4a", 0, 0, 0], ["S", "4c", 0, 0.4503, 0.25], ["S", "8f", 0, 0.2705, 0.6105]], "relaxed_in": "r²SCAN", "starting_structure": "a calculated one from the Alexandria database"}, "ground_state": {"method": "r²SCAN", "program": "dft", "energy_above_hull_meV_per_atom": 78, "magnetic_order": "ferrimagnetic"}, "notes_on_the_results": {"notes": ["The plasma frequency is 1.48 eV along a, 0.76 along c and 0.50 along b, with a root mean square of 1.00.", "The resistivity times λ is 33.8 × 10⁻¹⁶ Ω m² along a, 133 along c and 290 along b, with a harmonic mean of 74.0.", "The mean plasma frequency is 0.98 eV for the majority spin and 0.20 eV for the minority spin, which add in squares. In these sums the two spins have 0.64 and 0.03 states per eV and atom, with root-mean-square velocities of 1.15 and 1.16 × 10⁵ m/s. With one relaxation time, the current's spin polarisation is 92%, in favour of the majority spin."]}, "run_times": {"this_property": ["r²SCAN single point with band energies, 8 runs (16 atoms, 324 k-points, spin-polarised): from 2.7 min (bands at 357 k-points) to 7.8 min (bands at 320 k-points) on 16 vCPUs, summing to 35 min.", "BoltzTraP2, band interpolation and Boltzmann transport, 4 runs (16 atoms, 16 bands): from 2 s (50 irreducible k-points) to 7 s (714 irreducible k-points) on 4 vCPUs (AMD EPYC), summing to 15 s.", "Together these used 9.3 vCPU-hours."]}}